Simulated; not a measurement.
{"formula": "LiNbO2", "space_group": "P6_3/mmc", "property": "band gap's change with temperature", "method": {"name": "the non-adiabatic theory of Allen, Heine and Cardona, with r²SCAN's electrons and harmonic phonons from displaced atoms in a supercell, and a learned potential's thermal expansion", "program": "VASP 6.6.1, with our DFT code for the Born charges, the electronic permittivity and the expansion's effect on the gap; UPET 0.3.1 for the learned potentials; phonopy 4.13.0 to test the phonons; and our own scripts for the force constants, the longest polar waves, Fröhlich's estimate and the expansion", "known_error": "In our tests on tetrahedral group IV, III–V and II–VI semiconductors, 12 slopes near 300 K were typically 12% off measurement, mostly too gentle, and 15 zero-point shifts 40% off (most against the values in Miglio et al., arXiv:2011.12765), mostly too large in size, but other crystals may err far more: in LiH the method missed nearly all of the gap's measured fall from 0 to 300 K."}, "notes": ["Each shift, and each change of the cell, is from the static crystal, whose atoms are at rest. A band edge's shift is positive upward in energy. The edges' wave vectors are the ground state's, and a real or warm crystal may order its valleys otherwise. Excitons, spin–orbit coupling and the phonons' anharmonicity are left out.", "The thermal expansion is by the quasi-harmonic approximation to first order, in the learned potential PET-OMAD, on a structure that the potential relaxed and DFT didn't. Its strains are put on the cell that is given, and DFT gives their effect on the gap.", "Such potentials' expansions are typically 10 to 20% off measurement, and sometimes far more, and they often err on which axis expands more.", "The phonons were calculated in one supercell, of 96 atoms and with one wave vector for its electrons, and interpolated to a mesh of 32×32×10, with a correction for longer polar waves.", "A broadening of the levels by 20 meV leaves the polar phonons' part of the slope unsure by about 20%, and usually too steep.", "Fröhlich's binding, αħω, is what the field of the polar phonons alone would give a carrier at its band edge, and is only for comparison. Its mass is the square of the mean of √m over directions and over the edge's bands, a polar phonon's energy from the edge.", "The gap at 300 K is the ground state's gap plus the shift, so it has that gap's error.", "The remaining notes are on the crystal's structure and ground state.", "The gap in r²SCAN is typically 20 to 30% too narrow, by our tests."], "values": {"slope_at_300_K_meV_per_K": -0.49, "zero_point_shift_meV": -266, "shift_at_300_K_meV": -342, "change_from_0_to_300_K_meV": -76, "band_gap_at_300_K_in_r²SCAN_eV": 1.5, "by_vibrations_at_a_fixed_lattice": {"slope_at_300_K_meV_per_K": -0.47, "zero_point_shift_meV": -259, "shift_at_300_K_meV": -333}, "by_thermal_expansion": {"slope_at_300_K_meV_per_K": -0.02, "zero_point_shift_meV": -7, "shift_at_300_K_meV": -10}, "valence_edge_at_a_fixed_lattice": {"at": "Γ", "slope_at_300_K_meV_per_K": 0.06, "zero_point_shift_meV": 66, "shift_at_300_K_meV": 73}, "conduction_edge_at_a_fixed_lattice": {"at": "Γ", "slope_at_300_K_meV_per_K": -0.42, "zero_point_shift_meV": -193, "shift_at_300_K_meV": -260}, "frohlich_coupling": {"hole": 0.8, "electron": 1.5}, "frohlich_binding_meV": {"hole": 54, "electron": 104}, "frohlich_mass_m_e": {"hole": 0.75, "electron": 2.8}, "mean_electronic_permittivity": 8.3, "mean_static_permittivity": 14.3, "mean_polar_phonon_meV": 66, "mean_phonon_meV": 49, "rms_displacement_along_one_axis_pm": {"Li": {"0 K": 8.6, "300 K": 10.9}, "O": {"0 K": 5.0, "300 K": 6.3}, "Nb": {"0 K": 2.8, "300 K": 4.5}}, "volume_change_in_a_learned_potential_percent": {"0 K": 1.42, "300 K": 2.16}, "axes_change_at_300_K_in_a_learned_potential_percent": {"a": 0.42, "c": 1.32}}, "structure": {"cell": {"a": 2.903, "c": 10.436}, "sites": [["Li", "2a", 0, 0, 0], ["Nb", "2c", "1/3", "2/3", 0.25], ["O", "4f", "1/3", "2/3", 0.6232]], "relaxed_in": "r²SCAN", "starting_structure": "a measured one from the Crystallography Open Database"}, "ground_state": {"method": "r²SCAN", "program": "our DFT code", "energy_above_hull_meV_per_atom": 0, "band_gap_eV": 1.84, "magnetic_order": "none"}, "notes_on_the_results": {"notes": ["A second learned potential, PET-MAD, gives its own expansion, likewise of a structure that it relaxed, which moves the gap by −10 meV at 0 K and −14 meV at 300 K, with a slope of −0.030 meV/K.", "Halving that mesh moves the shifts at 0 and 300 K by 10 and 9 meV, and the slope by 0.00 meV/K.", "In VASP's runs for the vibrations, the gap between the wave vectors of the ground state's edges is 1.83 eV before any shift."]}, "run_times": {"this_property": ["Our DFT code, r²SCAN single point, 8 runs (8 atoms): from 5 s to 10 s (both of those: 676 k-points) on 4 vCPUs (Intel Xeon), summing to 50 s.", "Our DFT code, r²SCAN DFPT permittivity and Born charges with their ground state (8 atoms, 243 k-points, 400-point k-mesh for the field's response in a reduced basis): 2.2 min on 4 vCPUs (Intel Xeon).", "The learned potential PET-OMAD, relaxation, and quasi-harmonic phonons in supercells (8-atom unit cell): 2.1 min on 4 vCPUs (Intel Xeon).", "Our DFT code, r²SCAN single point with band energies, 7 runs (8 atoms, 192 k-points, bands at 46 k-points): 4 to 10 s each on 4 vCPUs (Intel Xeon), summing to 46 s.", "The learned potential PET-MAD, relaxation, and quasi-harmonic phonons in supercells (8-atom unit cell): 2.3 min on 4 vCPUs (AMD EPYC)."]}}